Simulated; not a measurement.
{"formula": "Ba3SrF8", "space_group": "I4/mmm", "property": "phonon spectrum", "method": {"name": "harmonic phonons by finite displacements in r²SCAN", "program": "The DFT code for the forces and phonopy 4.13 for the interpolation, with our own scripts for the force constants and sums", "known_error": "In our tests of r²SCAN on insulators without moments, the highest optical frequency at Γ, without any longitudinal shift, was typically 1.3% from the measured one (91 crystals) and the entropy at 298 K 1.2% (62), with nine in ten within about 6 and 4%, but one soft polar mode was 30% too low."}, "notes": ["The force constants are from frozen waves at 4 distinct wavevectors, on a superlattice that is at least 12 Å across.", "The LO–TO splitting is from Born charges and ε∞ found by perturbation theory with r²SCAN.", "The optical frequencies at Γ are without the shift of the longitudinal modes.", "The sums over the modes are given whether or not the crystal survives to each temperature, and leave out anharmonicity and thermal expansion.", "An instability between the calculated wavevectors could be missed, as could a weak one to a uniform strain.", "The Debye temperature is that of a Debye spectrum with the same mean frequency, and can lie far from the usual one, which rests on the sound waves.", "The dispersion's lines are in the reciprocal axes of the conventional cell, and run from Γ up to the wave that doubles the primitive cell. A point with * is interpolated, which is least sure for the lowest branches, and can make a real mode imaginary. At ζ = 0 the longitudinal modes have their shift for that direction.", "Wavevectors q are in the reciprocal axes of the conventional cell.", "The remaining notes are on the crystal's structure and ground state.", "The gap of a halide in r²SCAN is typically 25 to 35% too narrow, by our tests."], "structure": {"cell": {"a": 6.097, "c": 12.177}, "sites": [["Ba", "2a", 0, 0, 0], ["Ba", "4d", 0, 0.5, 0.25], ["Sr", "2b", 0, 0, 0.5], ["F", "16m", 0.2416, 0.2416, 0.3788]], "relaxed_in": "r²SCAN", "starting_structure": "a calculated one, made by putting other elements into a structure from the Materials Project or the Crystallography Open Database and relaxing it with the learned potential PET-OMat"}, "values": {"has_imaginary_modes": false, "highest_frequency_cm-1": 351, "optical_frequencies_at_gamma_cm-1": [99, 99, 100, 111, 129, 129, 142, 146, 146, 155, 166, 168, 169, 180, 180, 182, 191, 191, 191, 204, 204, 229, 229, 246, 246, 254, 254, 254, 259, 265, 308, 315, 327], "highest_longitudinal_frequency_at_gamma_cm-1": 351, "frequencies_at_zone_boundary_cm-1": {"q = (0, 0, 1)": [60, 60, 67, 67, 94, 100, 101, 101, 112, 127, 141, 159, 169, 169, 171, 178, 178, 188, 188, 188, 188, 189, 202, 223, 242, 245, 245, 248, 248, 248, 254, 254, 323, 331, 339, 342], "q = (1/2, 0, 1/2)": [64, 70, 70, 79, 86, 96, 117, 117, 131, 133, 134, 150, 167, 171, 179, 183, 183, 188, 199, 200, 202, 206, 210, 224, 227, 231, 240, 245, 250, 256, 261, 261, 309, 311, 329, 331], "q = (1/2, 1/2, 0)": [68, 69, 70, 72, 76, 81, 93, 108, 130, 144, 156, 159, 178, 182, 193, 203, 206, 206, 206, 206, 212, 216, 224, 225, 228, 229, 233, 237, 243, 249, 255, 262, 293, 295, 310, 317]}, "dispersion_cm-1": {"(ζ, 0, 0)": {"ζ = 0": [0, 0, 0, 99, 99, 100, 111, 129, 129, 142, 146, 146, 155, 166, 168, 169, 180, 180, 182, 191, 191, 204, 204, 229, 229, 245, 246, 254, 254, 254, 259, 265, 308, 315, 327, 351], "ζ = 1/2*": [63, 64, 75, 75, 95, 103, 104, 115, 130, 139, 140, 145, 157, 172, 178, 180, 184, 187, 196, 205, 206, 207, 221, 224, 224, 225, 233, 250, 252, 256, 259, 262, 312, 312, 314, 340], "ζ = 1": [60, 60, 67, 67, 94, 100, 101, 101, 112, 127, 141, 159, 169, 169, 171, 178, 178, 188, 188, 188, 188, 189, 202, 223, 242, 245, 245, 248, 248, 248, 254, 254, 323, 331, 339, 342]}, "(ζ, ζ, 0)": {"ζ = 0": [0, 0, 0, 99, 99, 100, 111, 129, 129, 142, 146, 146, 155, 166, 168, 169, 180, 180, 182, 191, 191, 204, 204, 229, 229, 245, 246, 254, 254, 254, 259, 265, 308, 315, 327, 351], "ζ = 1/4*": [43, 47, 82, 83, 87, 96, 100, 109, 132, 140, 152, 153, 162, 179, 180, 184, 188, 189, 193, 194, 198, 203, 215, 228, 234, 242, 242, 247, 249, 252, 255, 259, 305, 310, 317, 338], "ζ = 1/2": [68, 69, 70, 72, 76, 81, 93, 108, 130, 144, 156, 159, 178, 182, 193, 203, 206, 206, 206, 206, 212, 216, 224, 225, 228, 229, 233, 237, 243, 249, 255, 262, 293, 295, 310, 317]}, "(0, 0, ζ)": {"ζ = 0": [0, 0, 0, 99, 99, 100, 111, 129, 129, 142, 146, 146, 155, 166, 168, 169, 180, 180, 182, 191, 191, 204, 204, 229, 229, 246, 246, 254, 254, 254, 258, 265, 308, 315, 327, 351], "ζ = 1/2*": [34, 34, 61, 88, 88, 97, 109, 112, 112, 143, 156, 160, 160, 163, 167, 174, 180, 180, 186, 189, 189, 193, 193, 239, 239, 244, 248, 248, 249, 254, 254, 255, 316, 324, 331, 348], "ζ = 1": [60, 60, 67, 67, 94, 100, 101, 101, 112, 127, 141, 159, 169, 169, 171, 178, 178, 188, 188, 188, 188, 189, 202, 223, 242, 245, 245, 248, 248, 248, 254, 254, 323, 331, 339, 342]}}, "density_of_states": {"bin_width_cm-1": 20, "percent_of_modes": [0, 1, 2, 6, 8, 5, 4, 8, 6, 16, 8, 9, 16, 1, 0, 6, 4, 1]}, "mean_frequency_cm-1": 189, "mean_frequency_by_element_cm-1": {"Ba": 111, "Sr": 136, "F": 225}, "debye_temperature_of_the_mean_frequency_K": 362, "widest_gap_cm-1": 28, "branch_groups": [{"branches": 32, "range_cm-1": [0, 265], "kinetic_energy_percent": {"F": 63, "Ba": 28}}, {"branches": 4, "range_cm-1": [293, 351], "kinetic_energy_percent": {"F": 93}}], "zero_point_energy_meV_per_atom": 35.1, "vibrational_free_energy_meV_per_atom": {"50 K": 35, "100 K": 32, "200 K": 15, "298 K": -12, "600 K": -137, "1000 K": -362}, "vibrational_entropy_J_per_K_mol_atoms": {"50 K": 2.7, "100 K": 9.4, "200 K": 21.9, "298 K": 30.7, "600 K": 47.5, "1000 K": 60.1}, "isochoric_heat_capacity_J_per_K_mol_atoms": {"50 K": 5.6, "100 K": 14.2, "200 K": 21.1, "298 K": 23.1, "600 K": 24.5, "1000 K": 24.8}, "isochoric_specific_heat_at_298_K_J_per_g_K": 0.425, "mean_on_site_force_constant_N_per_m": {"Ba": 121, "Sr": 109, "F": 60}, "rms_displacement_along_one_axis_at_298_K_Å": {"Ba": 0.089, "Sr": 0.089, "F": 0.111}, "rms_displacement_along_one_axis_at_0_K_Å": {"Ba": 0.037, "Sr": 0.041, "F": 0.066}, "rms_displacement_by_axis_at_298_K_Å": {"Ba": {"c": 0.09, "perpendicular to c": 0.089}, "Sr": {"c": 0.089, "perpendicular to c": 0.09}, "F": {"c": 0.111, "perpendicular to c": 0.111}}}, "ground_state": {"method": "r²SCAN", "program": "dft", "energy_above_hull_meV_per_atom": 10, "magnetic_order": "none"}, "notes_on_the_results": {"notes": ["The zone's boundary is listed only where a wave doubles the cell. The softest mode there has 83% of its kinetic energy on Ba and 17% on F, and moves the atoms mostly perpendicular to c. Ba moves furthest."]}, "run_times": {"this_property": ["r²SCAN single point, 11 runs (12 atoms, 4×4×4 k-mesh): 10 to 17 s each on 4 vCPUs (AMD EPYC), summing to 2.7 min.", "r²SCAN single point, 21 runs (24 atoms, 32 k-points): 8 to 13 s each on 16 vCPUs (AMD EPYC), summing to 3.8 min.", "r²SCAN DFPT permittivity and Born charges with their ground state (12 atoms, 75 k-points, further k-points of its own for the field's response): 8 s on 16 vCPUs (AMD EPYC).", "phonopy, phonon spectrum and thermal properties from given force constants (12 atoms): 10 s on 4 vCPUs (Intel Xeon).", "phonopy, phonon density of states from given force constants (12 atoms): 5 s on 4 vCPUs (Intel Xeon).", "phonopy, phonon dispersion from given force constants (12 atoms): 3 s on 4 vCPUs (Intel Xeon).", "Together these used 75 vCPU-minutes."]}}